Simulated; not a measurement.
{"formula": "GdPdBi", "space_group": "F-43m", "property": "Bader charges", "method": {"name": "r²SCAN+rVV10, with Bader's analysis of the density", "program": "our DFT code", "known_error": "In our tests on over 100 crystals, our DFT code's and VASP's mean charges of an element differed by 0.01 e in the median, and by about 0.3 e at most, in perchlorates, where our DFT code's match a calculation with all the electrons."}, "notes": ["A Bader charge is not an oxidation state: in a salt it's usually smaller, and in an alloy it also counts how the atoms share the space.", "Our own script averages the atoms' charges, and gives any maximum of the density on a bond between two like atoms of a non-metal or metalloid to those atoms.", "The values leave out spin–orbit coupling.", "The remaining notes are on the crystal's structure and ground state.", "The ground state's two gaps alone don't show whether spin–orbit coupling has inverted the bands.", "Without spin–orbit coupling, the gap in r²SCAN+rVV10 of a compound of Pb, Bi or Po can be far wider than the real one, as it is in PbTe and Bi₂Te₃.", "With spin–orbit coupling a gap in r²SCAN+rVV10 is usually too narrow, unless the bands are inverted, so it needn't be nearer the real one than the gap without.", "r²SCAN+rVV10 can choose the wrong magnetic order, or give one to a crystal that really has none."], "structure": {"cell": {"a": 6.694}, "sites": [["Gd", "4a", 0, 0, 0], ["Pd", "4c", 0.25, 0.25, 0.25], ["Bi", "4b", 0.5, 0.5, 0.5]], "relaxed_in": "r²SCAN+rVV10", "starting_structure": "a calculated one from the Materials Project"}, "values": {"mean_charges_e": {"Gd": 1.58, "Pd": -1.0, "Bi": -0.58}, "mean_basin_volumes_Å3": {"Gd": 18.7, "Pd": 23.2, "Bi": 33.1}}, "ground_state": {"method": "r²SCAN+rVV10", "program": "our DFT code", "energy_above_hull_meV_per_atom": 0, "magnetic_order": "antiferromagnetic"}, "run_times": {"this_property": ["Our DFT code, r²SCAN+rVV10 single point with Bader charges (6 atoms, 1,372 k-points, spin-polarised): 47 s on 16 vCPUs (AMD EPYC)."]}}